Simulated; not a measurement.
{"formula": "Ca3SbO6", "space_group": "R-3", "property": "band gap", "method": {"name": "HSE06, without phonons or spin–orbit coupling", "program": "The DFT code, with its own PAW data", "known_error": "We have no test on such magnets, and in our tests on 44 magnetic insulators of 3d metals HSE06 missed the measured gap by 0.7 eV on average."}, "notes": ["HSE06 with spin–orbit coupling isn't set up here for magnets.", "Spin–orbit coupling, which is left out, may change this gap.", "The remaining notes are on the crystal's structure and ground state.", "Without a U, r²SCAN can turn an insulating oxide or halide with moments into a metal.", "r²SCAN can give a metal moments that are too large, or that the real one lacks, and can choose the wrong order."], "values": {"band_gap_eV": 0.23, "gap_type": null, "least_direct_gap_eV": null, "band_gap_with_spin_orbit_eV": null, "sizes_of_the_largest_moments_within_atomic_spheres_μB": {"O": 0.22}}, "structure": {"cell": {"a": 9.488, "c": 11.078}, "sites": [["Ca", "18f", 0.0381, 0.2682, 0.2073], ["Sb", "3a", 0, 0, 0], ["Sb", "3b", 0, 0, 0.5], ["O", "18f", 0.026, 0.1783, 0.8918], ["O", "18f", 0.0288, 0.1906, 0.4045]], "relaxed_in": "r²SCAN", "starting_structure": "a calculated one from the Alexandria database"}, "ground_state": {"method": "r²SCAN", "program": "dft", "energy_above_hull_meV_per_atom": 56, "band_gap_eV": 0.0, "band_gap_with_spin_orbit_eV": 0.0, "magnetic_order": "ferromagnetic"}, "notes_on_the_results": {"notes": ["By itself the majority spin has a gap of 5.58 eV, and the minority spin one of 0.23.", "The band edges were sought over the whole zone, but the least direct gap wasn't.", "HSE06's state is the lowest that the DFT code found in a search among other orbitals, spin states and valences, in the ground state's cell and magnetic order.", "It lies 5.0 meV per atom below the state that HSE06 reaches without a search, which has no gap.", "Atoms of O whose moments are alike in size in r²SCAN, at about 0.14 μB, have from 0.07 to 0.22 μB in it.", "Its electrons have less symmetry than the structure, which wasn't relaxed in that state.", "A distortion would probably widen the gap.", "The search can miss a lower state, and doesn't try orders of the charges or orbitals that need a larger cell.", "The gap is from a k-mesh of 54 points, and changes by under 1% on one of 128."]}, "run_times": {"this_property": ["HSE06 single point (20 atoms, 54 k-points, spin-polarised): 83 s on 16 vCPUs (Intel Xeon).", "HSE06 search for a lower state of the electrons (20 atoms, 54 k-points, spin-polarised): 33 min on 16 vCPUs (Intel Xeon).", "HSE06 single point with a search for the band edges (20 atoms, 54 k-points, spin-polarised): 2.1 min on 16 vCPUs (Intel Xeon).", "HSE06 single point with a search for the band edges, on a denser k-mesh (20 atoms, 128 k-points, spin-polarised): 5.0 min on 16 vCPUs (Intel Xeon).", "Together these used 11 vCPU-hours."]}}